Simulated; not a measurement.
{"formula": "HgZnS2", "space_group": "P-4m2", "property": "surface energy and band edges", "of": {"face": "(1 0 0)", "termination": "half a plane of HgS, with ZnS at 1.98 Å beneath it as cut"}, "method": {"name": "r²SCAN on a slab", "program": "dft"}, "notes": ["The cut leaves half of one plane on each side, and a face that ends in a whole plane can have very different values.", "The cut breaks 4.4 Hg–S (2.55 Å) and 4.4 Zn–S (2.35 Å) bonds per nm², for the two new faces together.", "The slab is bare and stoichiometric. A learned potential (PET-OMat) chose its cut and starting positions, from which r²SCAN relaxed it, with its middle held.", "The values leave out spin–orbit coupling."], "caution": "Some of these results are doubtful; see the notes after them.", "structure": {"cell": {"a": 3.963, "c": 5.744}, "sites": [["Hg", "1a", 0, 0, 0], ["Zn", "1c", 0.5, 0.5, 0.5], ["S", "2g", 0, 0.5, 0.28]], "relaxed_in": "r²SCAN", "starting_structure": "a calculated one from the Open Quantum Materials Database", "slab": {"atoms": 48, "thickness_A": 23.8, "surface_cell": {"a": 3.96, "b": 11.49, "gamma": 90.0}}}, "values": {"surface_energy_J_per_m2": null, "ionisation_energy_eV": null, "electron_affinity_eV": null}, "ground_state": {"method": "r²SCAN", "program": "dft", "energy_above_hull_meV_per_atom": 34, "magnetic_order": "none"}, "notes_on_the_results": {"notes": ["More than 3.5 Å below the face, neighbouring atoms move 0.5 Å against each other as the slab relaxes, so it may no longer be a piece of this crystal. So its figures are unreliable, and none is given as a value.", "The remaining notes are on the crystal's structure and ground state.", "Learned potentials relaxed some other structures of this formula and put them higher, and DFT didn't calculate them, so one may still be lower.", "Without spin–orbit coupling, a narrow gap in r²SCAN of a compound of Sb, Te, Hg or Tl can be too wide as well as too narrow."], "on_the_method": {"known_error": "None applies, since it gives no value."}}, "run_times": {"this_property": ["The learned potential PET-OMat, first guess at the structure, which DFT may not use (4 atoms): 8 s on 4 vCPUs (Intel Xeon).", "The learned potential PET-OMat, screening and relaxations of candidate slabs, 3 runs (at most 128 atoms): from 42 s (1 face) to 3.0 min (12 faces) on 16 vCPUs (AMD EPYC), summing to 4.5 min.", "r²SCAN relaxation in a fixed cell, 8 runs (cell with vacuum): from 16 s (24 atoms, 16 k-points, 5 steps) to 74 s (48 atoms, 12 k-points, 6 steps) on 16 vCPUs (AMD EPYC), summing to 4.7 min.", "r²SCAN single point, 10 runs: from 12 s (8 atoms, 150 k-points) to 59 s (16 atoms, 40 k-points, cell with vacuum) on 4 vCPUs (AMD EPYC), summing to 5.0 min.", "r²SCAN single point, 6 runs (cell with vacuum): from 24 s (24 atoms, 40 k-points) to 80 s (48 atoms, 24 k-points) on 16 vCPUs (AMD EPYC), summing to 4.0 min.", "r²SCAN single point with band energies, 4 runs (cell with vacuum): from 30 s (32 atoms, 25 k-points, bands at 17 k-points) to 1.9 min (48 atoms, 24 k-points, bands at 21 k-points) on 16 vCPUs (AMD EPYC), summing to 4.5 min.", "r²SCAN single point with band energies, 2 runs (4 atoms, bands at 1 k-point): 10 s (245 k-points) and 11 s (216 k-points) on 4 vCPUs (AMD EPYC).", "HSE06 single point with band energies (4 atoms, 245 k-points, bands at 2 k-points): 20 s on 16 vCPUs (AMD EPYC).", "HSE06 single point, 3 runs (cell with vacuum): from 2.7 min (16 atoms, 15 k-points) to 7.0 min (28 atoms, 6 k-points) on 16 vCPUs (AMD EPYC), summing to 13 min.", "Together these used 8.5 vCPU-hours.", "These runs were for 4 cuts of its faces together."]}}